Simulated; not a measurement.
{"formula": "LiBaAs2", "space_group": "Pnma", "property": "band gap", "method": {"name": "HSE06, without phonons or spin–orbit coupling", "program": "dft", "known_error": "In our tests HSE06 closed several narrow gaps, of up to 0.3 eV, and an optical one of 0.75 eV. A zero can also be false where the real crystal has a lower symmetry."}, "values": {"band_gap_eV": 0.0}, "structure": {"cell": {"a": 7.703, "b": 4.629, "c": 11.167}, "sites": [["Li", "4c", 0.0149, 0.25, 0.1192], ["Ba", "4c", 0.1318, 0.25, 0.6271], ["As", "4c", 0.1938, 0.25, 0.3331], ["As", "4c", 0.199, 0.25, 0.915]], "relaxed_in": "r²SCAN+rVV10", "starting_structure": "a calculated one from the Alexandria database"}, "ground_state": {"method": "r²SCAN+rVV10", "program": "dft", "energy_above_hull_meV_per_atom": 57, "band_gap_eV": 0.0, "magnetic_order": "none"}, "run_times": {"this_property": ["HSE06 single point with band energies (16 atoms, 54 k-points, bands at 8 k-points): 42 s on 32 vCPUs (Intel Xeon)."]}}